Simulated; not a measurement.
{"formula": "Na3AlF6", "space_group": "Immm", "property": "refractive index and optical absorption", "method": {"name": "r²SCAN by independent particles, moved to HSE06's gap, without excitons, local fields, phonons or spin–orbit coupling", "program": "dft", "known_error": "In our tests on 54 crystals with direct gaps over 1.2 eV, it missed the refractive index measured below the gap by 3% on average, while Abbe numbers were about a quarter too high, and absorption near the edge was often only half the measured."}, "notes": ["The onsets rest on HSE06's gap, which is too narrow in such halides, and leave out excitons, which lower a real edge and so take back part of that error. In our tests on five, that gap lay from 1.5 eV under the measured edge of absorption to 0.3 above it.", "The remaining notes are on the crystal's structure and ground state.", "A real form can lie above another if it is made at high pressure or temperature. DFT can also misrank two forms, as r²SCAN puts rutile above anatase, and hcp Co above bcc.", "The gap of a halide in r²SCAN is typically 25 to 35% too narrow, by our tests."], "values": {"refractive_index_at_long_wavelengths": 1.33, "electronic_permittivity": 1.77, "refractive_index_at_589_nm": 1.34, "birefringence_at_long_wavelengths": 0.0, "birefringence_at_589_nm": 0.0, "abbe_number": 110, "onset_of_direct_absorption_at_1_per_μm_eV": 8.88, "onset_above_band_gap_eV": 0.56, "onset_of_direct_absorption_at_10_per_μm_eV": 9.25, "direct_absorption_at_589_nm_per_μm": 0, "efficiency_of_an_ideal_solar_cell_0.5_μm_thick_by_direct_absorption_percent": 0.0}, "measured": ["Measured on Na3AlF6 (cryolite): refractive index 1.339 (at 589 nm, single listed value).", "Measured on Na3AlF6 (cryolite): refractive index 1.338 (at 589 nm, weakly birefringent).", "Measured on Na3AlF6 (cryolite, monoclinic, P21/c): size of the birefringence 0.001 (at 589 nm, maximum birefringence).", "Measured on Na3AlF6 (cryolite, P21/c): size of the birefringence 0.001 (single crystal, at 589 nm)."], "structure": {"cell": {"a": 5.445, "b": 5.711, "c": 7.905}, "sites": [["Na", "2a", 0, 0, 0], ["Na", "4j", 0.5, 0, 0.281], ["Al", "2c", 0.5, 0.5, 0], ["F", "4i", 0, 0, 0.2726], ["F", "8n", 0.2633, 0.281, 0]], "relaxed_in": "r²SCAN", "starting_structure": "a calculated one from the Materials Project"}, "ground_state": {"method": "r²SCAN", "program": "dft", "energy_above_hull_meV_per_atom": 68, "magnetic_order": "none"}, "notes_on_the_results": {"notes": ["Every transition is moved up by 1.29 eV, which makes the least direct gap 8.32 eV, as in HSE06. That is also its band gap.", "The transition across r²SCAN's least direct gap, at Γ, is forbidden or nearly so: its Kane energy 2|p|²/m is under 0.01 eV. The first transition at that point whose mean Kane energy is 1 eV or more lies 0.56 eV higher.", "Direct absorption that is under 1 per μm, but can still matter in a thick piece, begins at the least direct gap of 8.32 eV.", "The polarisations' onsets lie close together: their spread, from where one reaches 1 per μm to where all do, is 0.03 eV.", "Up to 15 eV, the mean ε₂, smoothed by 0.1 eV, has a peak of 0.63 at 11.6 eV.", "The remaining notes are on the crystal's structure and ground state.", "The crystal lies 68 meV per atom above another structure of this formula, a measured one (COD 9012281) in space group P2_1/c."]}, "run_times": {"this_property": ["HSE06 single point with band energies (10 atoms, 48 k-points, bands at 5 k-points): 9 s on 16 vCPUs (AMD EPYC).", "r²SCAN single point with independent-particle optics (10 atoms, 5×5×5 k-mesh, 68 bands, k·p interpolation between the k-points): 25 s on 4 vCPUs (AMD EPYC).", "r²SCAN single point with independent-particle optics (10 atoms, 5×5×5 k-mesh, 1 k-point for the optics, 22 empty bands): 8 s on 4 vCPUs (AMD EPYC).", "Together these used 4.6 vCPU-minutes."]}}